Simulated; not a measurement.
{"formula": "ZrIn3", "space_group": "I4/mmm", "property": "pair of antisites", "of": {"defect": "In and Zr on each other's sites", "charge": 0}, "method": {"name": "r²SCAN supercell, relaxed in a fixed cell", "program": "dft", "known_error": "It wasn't checked against measurement; in our tests larger cells changed it by up to 0.52 eV, and may change it by more where the two atoms aren't neighbours or leave their sites."}, "notes": ["Two nearby atoms of unlike elements, from among In and Zr, were exchanged in a supercell of 48 atoms that repeats every 9.7 Å, and all atoms were relaxed in the fixed cell.", "An element's sites are numbered in the order in which the structure lists them."], "values": {"energy_to_exchange_two_nearby_atoms_eV": 1.76}, "structure": {"cell": {"a": 4.321, "c": 19.09}, "sites": [["Zr", "4e", 0, 0, 0.1191], ["In", "4c", 0, 0.5, 0], ["In", "4d", 0, 0.5, 0.25], ["In", "4e", 0, 0, 0.3764]], "relaxed_in": "r²SCAN", "starting_structure": "a calculated one from the Materials Project"}, "ground_state": {"method": "r²SCAN", "program": "dft", "energy_above_hull_meV_per_atom": 0, "magnetic_order": "none"}, "notes_on_the_results": {"notes": ["The cheapest pair is In3–Zr (3.06 Å), whose exchange takes 1.76 eV.", "The mean distance to the atoms that were nearest to each site goes from 3.16 to 3.18 Å with Zr on In3's site (3 Zr and 9 In, which end at 3.00 to 3.34 Å) and from 3.17 to 3.20 Å with In on Zr's site (11 In and 1 Zr, which end at 2.95 to 3.49 Å). Those atoms are each site's nearest before the swap, and needn't be so afterwards.", "A learned potential (PET-OMat) gave DFT its first guesses, and found no other low minimum by pushing the atoms around this pair, leaving aside any in which it goes back. Also relaxed: In2–Zr (3.30 Å), 0.44 eV higher; In1–Zr (3.14 Å), 0.60 eV higher. That comparison is only on the relaxation's coarser k-points."]}, "run_times": {"this_property": ["The learned potential PET-OMat, relaxations of a supercell with an antisite pair (48 atoms, 3 defect positions): 20 s on 16 vCPUs (AMD EPYC).", "r²SCAN relaxation in a fixed cell, 4 runs (48 atoms, 18 k-points): from 29 s to 2.1 min (both of those: 5 steps) on 16 vCPUs, summing to 5.0 min.", "r²SCAN single point, 8 runs: from 48 s (8 atoms, 840 k-points) to 6.1 min (48 atoms, 140 k-points) on 16 vCPUs (Intel Xeon), summing to 20 min.", "r²SCAN single point (8 atoms, 108 k-points): 21 s on 4 vCPUs (Intel Xeon).", "Together these used 6.7 vCPU-hours.", "Its runs, timed or not, include those on the perfect crystal."]}}